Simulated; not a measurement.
{"formula": "LuVO4", "space_group": "I4_1/amd", "property": "relaxed structure and ground state", "method": {"name": "MS2", "program": "VASP 6.6.1", "in_general": "The crystal is relaxed with density functional theory in VASP, a plane-wave PAW code, using MS2, a meta-GGA functional, with spin. DFT starts from a learned potential's guess (PET-MAD or PET-OMat) where that lies near the starting structure, and from the starting structure too where the guess goes far. A few collinear magnetic orders are tried wherever a moment survives, and the relaxation keeps the starting symmetry unless such an order lowers it. All this is at 0 K, for perfectly ordered crystals, without zero-point energy, spin–orbit coupling, a Hubbard U or long-range dispersion forces. VASP gives the energies, forces and stresses, and our own optimiser moves the atoms and the cell, with the stress corrected for the finite cutoff. In our tests, runs on one structure settled in states up to 0.17 eV per atom apart, and volumes were up to 8% too small."}, "structure": {"origin_choice": 2, "cell": {"a": 7.029, "c": 6.195}, "sites": [["Lu", "4a", 0, 0.75, 0.125], ["V", "4b", 0, 0.25, 0.375], ["O", "16h", 0, 0.0631, 0.1988]], "relaxed_in": "MS2", "starting_structure": "a measured one from the Crystallography Open Database", "before_relaxation": {"space_group": "I4_1/amd", "origin_choice": 2, "cell": {"a": 7.023, "c": 6.23}, "sites": [["Lu", "4a", 0, 0.75, 0.125], ["V", "4b", 0, 0.25, 0.375], ["O", "16h", 0, 0.0638, 0.2039]]}}, "values": {"volume_Å3_per_atom": 12.75, "density_g_per_cm3": 6.29, "formation_energy_eV_per_atom": -3.044, "band_gap_eV": 3.24, "least_direct_gap_eV": 3.24, "magnetic_order": "none"}, "measured": ["Measured at 298 K: a = 7.023 Å and c = 6.230 Å (Patwe et al., American Mineralogist, 2009; COD 9013518). The relaxed volume is 0.4% smaller. In the measured cell, the relaxed fractional coordinates put every atom within 0.04 Å of its measured place."], "notes_on_the_results": {"notes": ["Relaxed LuVO₄: space group I4_1/amd, 12 atoms in the primitive cell, 12.75 Å³ per atom, 6.29 g/cm³", "Neighbours: Lu has 8 O (4 at 2.25 and 4 at 2.40 Å) [distorted LuO₈ triangular dodecahedron]. V has 4 O at 1.71 Å [VO₄ tetrahedron, angles 101 to 114°]. O has 1 V at 1.71 Å and 2 Lu at 2.25 and 2.40 Å. The shortest Lu–V distance is 3.10 Å, Lu–Lu 3.84 Å and V–V 3.84 Å.", "Formation energy: −3.044 eV per atom, from hcp Lu (space group P6_3/mmc), bcc V (space group Im-3m) and O₂ molecules.", "Magnetism: no moments survive from a start with parallel spins.", "Band gap (MS2): 3.24 eV, direct, at Γ."]}, "run_times": {"this_calculation": ["VASP, MS2 single point, 2 runs (12 atoms): 5.9 min (5×5×5 k-mesh) and 9.8 min (32 k-points, spin-polarised, light settings) on 4 vCPUs.", "The learned potential PET-OMat, finite-difference Hessian to precondition DFT's relaxation (12 atoms): 8 s on 4 vCPUs (Intel Xeon).", "VASP, MS2 relaxation (12 atoms, 32 k-points, 3 steps): 4.6 min on 16 vCPUs (AMD EPYC).", "VASP, MS2 single point with band energies (12 atoms, 4×4×4 k-mesh, bands at 64 k-points): 7.2 min on 16 vCPUs (AMD EPYC).", "Together these used 4.2 vCPU-hours."]}}